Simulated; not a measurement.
{"formula": "Bi2TeO6", "space_group": "Cmce", "property": "dielectric response", "method": {"name": "r²SCAN perturbation theory, at 0 K", "program": "dft"}, "notes": ["The indices and the reflectance, at normal incidence, hold well below the gap and above the vibrations, and the polarisability is by Clausius and Mossotti's relation. A single permittivity is a mean over directions, and the single index and the reflectance follow from the mean electronic permittivity. The principal indices are listed lowest first, and the birefringence is their spread.", "Tensors have x along a and y in the plane of a and b, and a Born tensor is that of the atom at its site's listed position, with a row for each direction of the field. An element's sites are numbered in the structure's order.", "The listed frequencies are harmonic, at Γ and transverse, with each degenerate set given once, and a negative one is imaginary. Stability away from Γ wasn't calculated.", "The remaining notes are on the crystal's structure and ground state.", "A real form can lie above another if it is made at high pressure or temperature. DFT can also misrank two forms, as r²SCAN puts rutile above anatase, and hcp Co above bcc."], "caution": "Some of these results are doubtful; see the notes after them.", "values": {"static_permittivity": null, "electronic_permittivity": 5.42, "ionic_permittivity": null, "refractive_index": 2.33, "principal_refractive_indices": [2.27, 2.327, 2.385], "birefringence": 0.115, "reflectance_below_the_gap": 0.159, "electronic_polarisability_Å3_per_formula_unit": 17.2, "static_permittivity_tensor": null, "electronic_permittivity_tensor": [[5.41, 0, 0], [0, 5.15, 0], [0, 0, 5.69]], "born_charges_e": [{"site": "Bi", "mean": 4.63, "tensor": [[4.74, 0, 0], [0, 4.06, 0.69], [0, 0.51, 5.1]]}, {"site": "Te", "mean": 6.1, "tensor": [[6.3, 0, 0], [0, 5.59, -0.19], [0, -0.37, 6.42]]}, {"site": "O1", "mean": -2.8, "tensor": [[-2.99, 0, 0.14], [0, -2.34, 0], [-0.19, 0, -3.06]]}, {"site": "O2", "mean": -2.47, "tensor": [[-2.76, 0, 1.31], [0, -1.84, 0], [1.3, 0, -2.82]]}, {"site": "O3", "mean": -2.42, "tensor": [[-2.14, 0, 0], [0, -2.68, -0.77], [0, -0.69, -2.43]]}], "infrared_active_frequencies_cm-1": [-25, 69, 100, 100, 167, 196, 200, 227, 240, 246, 271, 273, 319, 323, 357, 411, 503, 542, 654, 677, 728, 731], "permittivity_that_each_adds": null, "other_optical_frequencies_cm-1": [-112, 69, 70, 81, 95, 103, 130, 170, 172, 191, 224, 247, 262, 303, 314, 322, 326, 370, 385, 393, 414, 422, 476, 478, 548, 612, 624, 717, 810], "highest_polar_longitudinal_frequency_cm-1": 774}, "structure": {"cell": {"a": 5.387, "b": 16.665, "c": 5.386}, "sites": [["Bi", "8f", 0, 0.1729, 0.4869], ["Te", "4a", 0, 0, 0], ["O", "8e", 0.25, 0.2483, 0.25], ["O", "8e", 0.25, 0.4721, 0.25], ["O", "8f", 0, 0.1094, 0.0778]], "relaxed_in": "r²SCAN", "starting_structure": "a calculated one from the Materials Project"}, "ground_state": {"method": "r²SCAN", "program": "dft", "energy_above_hull_meV_per_atom": 8, "magnetic_order": "none"}, "notes_on_the_results": {"notes": ["The static permittivity is too unsure to count as a result. A vibration at Γ is imaginary, at 112i cm⁻¹, so in r²SCAN the crystal would distort, unless zero-point motion or heat holds it. The ions' response holds only at a minimum. Moving the atoms along the vibration at 112i cm⁻¹ would lower the space group to P2_1/c. From the electrons and the real vibrations alone, the static permittivity would be 23.4 along a, 20.5 along b and 43.2 along c, with a mean of 29.0.", "The lowest optical vibration's kinetic energy is 100% O, and the highest one's 100% O.", "By site, the lowest vibration's kinetic energy is 97% O2.", "The structure's symmetry forbids piezoelectricity.", "The remaining notes are on the crystal's structure and ground state.", "The crystal lies 8 meV per atom above another structure of this formula, one from our own calculations in space group P2_1/c.", "Without spin–orbit coupling, a wide gap in r²SCAN of an oxide of Bi is typically within about 10% of the measured edge of absorption."], "on_the_method": {"known_error": "In our tests of r²SCAN on salts of Pb or Bi, without spin–orbit coupling, no electronic permittivity under 10 was compared with a measurement."}}, "run_times": {"this_property": ["r²SCAN DFPT Γ-point phonons, permittivity and Born charges with their ground state (18 atoms, 75 k-points, 144-point k-mesh for the field's response in a reduced basis): 12 min on 16 vCPUs (Intel Xeon)."]}}